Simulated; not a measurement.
{"formula": "Ag2MgAsSe4", "space_group": "I-4", "property": "electric field gradients and quadrupole couplings", "method": {"name": "r²SCAN+rVV10", "program": "dft", "known_error": "In our tests on 74 crystals, 83 quadrupole couplings of various elements lay typically 10% from the measured ones, and within 25% four times in five, though small ones can be far off."}, "notes": ["The gradients are for atoms at rest. Vzz is the tensor's principal value of largest size. A coupling is the size of eQVzz/h, for the isotope's tabulated quadrupole moment Q (Stone, IAEA, INDC(NDS)-0833, 2021). A site's number counts its element's sites in the structure's order."], "caution": "Some of these results are doubtful; see the notes after them.", "values": {"sites": {"Ag1": {"Vzz_1e21_V_per_m2": -0.52, "asymmetry": 0.0}, "Ag2": {"Vzz_1e21_V_per_m2": 5.73, "asymmetry": 0.0}, "Mg": {"Vzz_1e21_V_per_m2": -0.03}, "As": {"Vzz_1e21_V_per_m2": -0.9, "asymmetry": 0.0, "Vzz_axis": "along c", "isotope": "75As", "quadrupole_coupling_size_MHz": 6.75, "highest_NQR_line_MHz": 3.37}, "Se": {"Vzz_1e21_V_per_m2": 33.4, "asymmetry": 0.08}}}, "structure": {"cell": {"a": 6.063, "c": 11.404}, "sites": [["Ag", "2a", 0, 0, 0], ["Ag", "2c", 0, 0.5, 0.25], ["Mg", "2b", 0, 0, 0.5], ["As", "2d", 0, 0.5, 0.75], ["Se", "8g", 0.2359, 0.2573, 0.6278]], "relaxed_in": "r²SCAN+rVV10", "starting_structure": "a calculated one from the Alexandria database"}, "ground_state": {"method": "r²SCAN+rVV10", "program": "dft", "energy_above_hull_meV_per_atom": 130, "magnetic_order": "none"}, "notes_on_the_results": {"notes": ["By Löwdin's projections, As's p orbital along the axis of Vzz holds 0.92 electrons, and the two across it 0.90 each on average. These counts move charge from anions to cations, so they compare only between sites with like neighbours, and to about 0.03 electron. In our tests an imbalance of under 0.2 electron followed the gradient poorly.", "At Ag1, Ag2, Mg and Se, a coarser mesh of k-points may change the gradient by up to a quarter, or by 0.04 × 10²¹ V/m² where it is small.", "At Mg the asymmetry comes out as 0.00, and 25Mg's coupling and highest NQR line as 0.126 and 0.038 MHz. Only Vzz is given as a value, and it shows only that the gradient is near zero, since in a metal so small a one may be mostly the k-mesh's noise."]}, "run_times": {"this_property": ["r²SCAN+rVV10 single point with electric field gradients, 2 runs (8 atoms): 20 s (972 k-points) and 32 s (2,000 k-points) on 16 vCPUs (AMD EPYC).", "r²SCAN+rVV10 single point (8 atoms, 432 k-points): 14 s on 16 vCPUs (AMD EPYC).", "Together these used 18 vCPU-minutes."]}}